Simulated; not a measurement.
{"formula": "C11H12N2O2", "space_group": "P2_1", "property": "band gap", "method": {"name": "HSE06, without phonons or spin–orbit coupling, but for the values that name the coupling", "program": "dft", "known_error": "In our tests on crystals of molecules or rare-gas atoms, HSE06's gap was 2 to 4.6 eV narrower than our G₀W₀'s and 3.8 narrower than one measured band gap, though 0.3 above one edge of absorption."}, "notes": ["Coordinates of k are in the reciprocal axes of the conventional cell."], "values": {"band_gap_eV": 4.62, "gap_type": "direct", "valence_top_at": "zone-boundary point k = (0.5, 0, 0)", "conduction_bottom_at": "zone-boundary point k = (0.5, 0, 0)", "least_direct_gap_eV": 4.62, "band_gap_with_spin_orbit_eV": 4.61}, "structure": {"cell": {"a": 4.799, "b": 9.873, "c": 10.199, "beta": 100.95}, "sites": [["C", "2a", 0.0109, 0, 0.3337], ["C", "2a", 0.0215, 0.6333, 0.4801], ["C", "2a", 0.1866, 0.0546, 0.9735], ["C", "2a", 0.2152, 0.699, 0.6024], ["C", "2a", 0.2043, 0.5602, 0.3946], ["C", "2a", 0.2492, 0.5875, 0.7083], ["C", "2a", 0.2716, 0.1861, 0.9519], ["C", "2a", 0.279, 0.9491, 0.9023], ["C", "2a", 0.4451, 0.2116, 0.8603], ["C", "2a", 0.4554, 0.9725, 0.8112], ["C", "2a", 0.4618, 0.605, 0.2107], ["H", "2a", 0.0515, 0.0334, 0.045], ["H", "2a", 0.1154, 0.2085, 0.5788], ["H", "2a", 0.1013, 0.7855, 0.6329], ["H", "2a", 0.2016, 0.2707, 1.0052], ["H", "2a", 0.2088, 0.7364, 0.2926], ["H", "2a", 0.2627, 0.6241, 0.8104], ["H", "2a", 0.2163, 0.846, 0.9189], ["H", "2a", 0.3058, 0.9836, 0.5091], ["H", "2a", 0.415, 0.7346, 0.579], ["H", "2a", 0.4356, 0.5237, 0.7082], ["H", "2a", 0.4686, 0.3896, 0.2413], ["H", "2a", 0.5101, 0.3142, 0.8431], ["O", "2a", 0.0936, 0.9098, 0.2668], ["O", "2a", 0.2854, 0.4429, 0.4208], ["N", "2a", 0.1397, 0.0374, 0.4575], ["N", "2a", 0.283, 0.6387, 0.2999]], "relaxed_in": "r²SCAN+rVV10", "starting_structure": "a measured one from the Crystallography Open Database"}, "ground_state": {"method": "r²SCAN+rVV10", "program": "dft", "energy_above_hull_meV_per_atom": 146, "band_gap_eV": 3.86, "magnetic_order": "none"}, "notes_on_the_results": {"notes": ["The conduction bands are as low at a point near k = (0.47, 0.06, 0.25), to within 0.01 eV.", "The gap with spin–orbit coupling is HSE06's, less the 0.01 eV that the coupling takes from the gap in r²SCAN on this structure.", "The remaining notes are on the crystal's structure and ground state.", "Its volume ends 6% smaller than in the measured structure from which it began. The calculation leaves out thermal and zero-point expansion."]}, "run_times": {"this_property": ["HSE06 single point with band energies (54 atoms, 12 k-points, bands at 7 k-points): 37 s on 16 vCPUs (AMD EPYC).", "r²SCAN single point, 2 runs (54 atoms): 7 s (20 k-points) and 34 s (84 k-points) on 16 vCPUs (Intel Xeon).", "r²SCAN single point with band energies, 3 runs (54 atoms, 20 k-points): from 9 s (bands at 9 k-points) to 21 s (bands at 63 k-points) on 16 vCPUs, summing to 49 s.", "r²SCAN+SOC single point with band energies (54 atoms, 20 k-points, with a search for the band edges over many further k-points): 60 s on 16 vCPUs (AMD EPYC).", "Together these used 50 vCPU-minutes.", "Of these, the runs added for a study of the band edges with spin–orbit coupling (methods run: r²SCAN, r²SCAN+SOC) used 40 vCPU-minutes.", "A calculation may also rest on runs that weren't added for it."]}}